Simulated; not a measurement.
{"formula": "K3La2DyTe6", "space_group": "C2/m", "property": "refractive index and optical absorption", "method": {"name": "r²SCAN+rVV10 by independent particles, moved to HSE06's gap, without excitons, local fields, phonons or spin–orbit coupling", "program": "our DFT code", "known_error": "We have no test with 4f electrons held in the core, and in our tests on 54 other crystals with direct gaps over 1.2 eV, it missed the refractive index measured below the gap by 3% on average."}, "notes": ["If p, d or f levels of Te form a band edge, spin–orbit coupling mixes them, which can brighten a weak or forbidden transition, though not one that parity forbids, and can shrink the spread between polarisations. The 4f electrons of Dy are held in the core, so every transition from or to them is missing, and the real crystal can absorb light below these onsets. r²SCAN+rVV10 misplaces the f levels of La, so the transitions from or to them are unreliable.", "The onsets share the error of HSE06's gap. In our tests on six semiconductors with 4f electrons in the core, HSE06's gap was narrower than the measured one, mostly an edge of absorption, by 0.35 eV on average and by up to 0.6.", "Coordinates of k are in the reciprocal axes of the conventional cell.", "The remaining notes are on the crystal's structure and ground state.", "Dy is calculated as trivalent, with its 4f electrons held in the core, so their moment and levels are left out. Its PAW file is pslibrary's, regenerated with an added f projector that was set by agreement with VASP.", "The gap in r²SCAN+rVV10 is typically 20 to 30% too narrow, by our tests.", "With spin–orbit coupling a gap in r²SCAN+rVV10 is usually too narrow, so it needn't be nearer the real one than the gap without.", "The ground state's values with spin–orbit coupling are our DFT code's without it, plus the changes that VASP finds in r²SCAN, since our DFT code can't add it with our PAW files that hold 4f electrons in the core."], "caution": "Some of these results are doubtful; see the notes after them.", "values": {"refractive_index_at_long_wavelengths": 2.46, "electronic_permittivity": 6.04, "refractive_index_at_589_nm": 2.74, "refractive_index_at_589_nm_by_polarisation": {"perpendicular to the ab plane": 2.56, "along b": 2.83, "along a": 2.84}, "birefringence_at_long_wavelengths": 0.164, "birefringence_at_589_nm": 0.28, "abbe_number": null, "onset_of_direct_absorption_at_1_per_μm_eV": 2.77, "onset_above_band_gap_eV": 0.65, "onset_of_direct_absorption_at_10_per_μm_eV": 2.9, "direct_absorption_at_589_nm_per_μm": 0, "efficiency_of_an_ideal_solar_cell_0.5_μm_thick_by_direct_absorption_percent": 5.8}, "structure": {"cell": {"a": 7.981, "b": 13.825, "c": 8.514, "beta": 108.24}, "sites": [["K", "2a", 0, 0, 0], ["K", "4g", 0, 0.33, 0], ["La", "4h", 0, 0.1662, 0.5], ["Dy", "2d", 0, 0.5, 0.5], ["Te", "4i", 0.2513, 0, 0.718], ["Te", "8j", 0.2332, 0.339, 0.717]], "relaxed_in": "r²SCAN+rVV10", "starting_structure": "a calculated one from the Alexandria database"}, "ground_state": {"method": "r²SCAN+rVV10", "program": "our DFT code", "energy_above_hull_meV_per_atom": 5, "magnetic_order_without_4f_moments": "none"}, "notes_on_the_results": {"notes": ["Every transition is moved up by 0.36 eV, which makes the least direct gap 2.57 eV, as in HSE06. The band gap in HSE06 is 2.11 eV, and without phonons nothing is absorbed between the two.", "The transition across r²SCAN+rVV10's least direct gap, at a point near k = (0, 0.83, 0), is forbidden or nearly so: its Kane energy 2|p|²/m is under 0.01 eV. The first transition at that point whose mean Kane energy is 1 eV or more lies 0.37 eV higher.", "Some polarisation reaches 1 per μm at 2.76 eV, and at 2.85 eV all of them do, a spread of 0.10 eV. The first polarisation lies at 10° from a and the last nearly perpendicular to the ab plane, 77° apart.", "Up to 10 eV, the mean ε₂, smoothed by 0.1 eV, has peaks of 9.8 at 3.2 eV and 8.7 at 5.5 eV.", "The mean index rises by 0.3560 from 656 to 486 nm, for an Abbe number of 4.9, which doesn't count, since the crystal absorbs at or near those wavelengths.", "Sunlight (AM1.5G) offers 12.3 mA/cm² above the band gap of 2.11 eV, of which a film 500 nm thick on a mirror, with no reflection at its front, absorbs 3.6 by direct transitions. With only the radiative loss of a perfect absorber with that gap, a film's efficiency would be 5.8%. With so indirect a gap a real film also absorbs with a phonon's help, as silicon does, and could be far more efficient.", "Spin–orbit coupling, which is left out, narrows the least direct gap by an estimated 0.12 eV, and may move the onsets by as much.", "The remaining notes are on the crystal's structure and ground state.", "The ground state's band edges weren't searched for again with spin–orbit coupling, so its gap with that may be too wide."]}, "run_times": {"this_property": ["Our DFT code, HSE06 single point with band energies (12 atoms, 3×3×3 k-mesh, bands at 8 k-points): 5.0 min on 16 vCPUs (Intel Xeon).", "Our DFT code, r²SCAN+rVV10 single point with independent-particle optics (12 atoms, 36 k-points, 183 bands, k·p interpolation between the k-points): 4.4 min on 4 vCPUs (Intel Xeon).", "Our DFT code, r²SCAN+rVV10 single point with independent-particle optics (12 atoms, 36 k-points, 1 k-point for the optics, 55 empty bands): 93 s on 4 vCPUs (Intel Xeon).", "Together these used 1.7 vCPU-hours."]}}